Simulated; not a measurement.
{"property": "adsorption energy", "adsorbate": "TiCl4", "adsorbate_name": "titanium tetrachloride", "adsorbate_formula": "Cl4Ti", "surface": "bare Cu₂O(111)", "series": ["Adsorption of compounds of Ti on bare Cu₂O(111), changing the ligands", "Adsorption of the compounds MCl4 on bare Cu₂O(111), changing the central atom M", "Adsorption of TiCl4 on bare oxides, changing the oxide"], "definition": "The energy of the slab with one adsorbate, less those of the relaxed clean slab and the free adsorbate, so that a negative one means binding. It has no zero-point, thermal or spin–orbit term.", "method": "Plane-wave PAW DFT, with a dipole correction and Gaussian smearing of 0.01 eV, extrapolated to none. r²SCAN+rVV10 relaxed the slabs at a cutoff of 570 eV with the Γ point. rev-vdW-DF2, RPBE-D3, HSE06-D3 and ωB97M-V are self-consistent single points on those structures, at 510 eV (570 for ωB97M-V). D3 is the dftd3 library's, with zero damping for RPBE and Becke–Johnson damping for HSE06. The free adsorbate is in a box, at Γ. The DFT code's cutoffs are the middle of a smooth edge, and its single points have its search for lower electronic states. The slab's runs have no spin, and that with the adsorbate was tested for a magnetic state.", "slab": "The slab was cut from the bulk crystal, with 4 trilayers, of which the lowest 2 are held. Its back is bare and relaxed. Its cell has 32 O and 64 Cu, and one adsorbate on one side, which is 0.81 per nm².", "search": "The learned potential PET-MAD with D3 and another learned potential proposed poses from 208 starts and 48 further moves. DFT took a few steps in 10 trials, and went on to relax 2. The search was for the whole molecule, and didn't look for its reactions, whose products may lie much lower. Starts were put in contact, so a barrier may lie between the gas and a structure here.", "known_errors": "Against 25 measured energies of small molecules on bare MgO, TiO₂ and ZnO, r²SCAN+rVV10 passed our check. It missed them by 0.12 eV on average (20% of their mean), always binding too strongly, and changes between like cases by 0.08 eV (23%). The other methods' errors in the energies were 9% in rev-vdW-DF2, 17% in RPBE-D3, 24% in HSE06-D3 and 19% in ωB97M-V. None of those adsorbates had Cl or Ti, so this case counts as unchecked. In 76 adsorptions of molecules on silicon and, less often, its oxide and nitride, mostly weak ones, the mean differences from our values corrected to CCSD(T) were 8% (0.05 eV) for r²SCAN+rVV10, 10% for rev-vdW-DF2, 12% for ωB97M-V, 15% for RPBE-D3 and 17% for HSE06-D3. In 70 random cases, two searches that were at least as thorough as this one differed by over 0.05 eV in five (by up to 1.2 eV, or about 50%), and in a sixth only one of them found a minimum with the molecule whole. So a lower structure is missed in a few per cent or more. In 25 cases, 1.3 to 2 times the area moved the energy by 0.02 eV on average (1%), and 0.19 at most. In 27 cases on nine crystalline faces, a slab half as thick again moved it by 0.01 eV on average (1%) and 0.08 at most, but on rutile TiO₂(110) the thickness moved it by up to 0.3 eV (12%).", "notes": ["This is the stoichiometric face, whose singly bonded Cu have sunk sideways, 1.6 Å from their sites, and move easily. A face without them may be more stable, and wasn't tried.", "The energies here count from a higher, metastable form."], "doubts": ["Some of these results are doubtful; see the notes after them."], "adsorption_energy_eV": {"r²SCAN+rVV10": -3.08, "rev-vdW-DF2": -2.71, "RPBE-D3": -2.66, "HSE06-D3": -3.47, "ωB97M-V": -3.16}, "agreement": "The 5 functionals agree on the sign. They span 0.81 eV, or 26% of r²SCAN+rVV10's value.", "log10_of_the_desorption_rate_per_s": {"about": "Only an estimate, which takes the binding energy for the barrier. Its prefactor of 1e16 per second is assumed, and could be off by two or three powers of ten. Each 0.1 eV of error in the energy is about another, and r²SCAN+rVV10 mostly binds too strongly, so the true rate is probably higher, and may lie outside the range. A reaction may come first.", "150 °C": {"r²SCAN+rVV10": -21, "range_over_the_functionals": [-25, -16]}, "300 °C": {"r²SCAN+rVV10": -11, "range_over_the_functionals": [-15, -7]}}, "in_r²SCAN+rVV10": {"geometry": {"about": "A bond here is a distance within 0.4 Å of the sum of two covalent radii, or 0.3 Å with H.", "binding": "Its Ti is bonded to 1 O of the surface; 3 of its Cl are each bonded to 1 Cu of the surface.", "bonds_to_the_surface": {"adsorbate Ti (which had bonds to 4 Cl) to surface O (which had bonds to 3 Cu)": {"ang": [1.9], "bond_index_ICOBI": [0.73]}, "adsorbate Cl (which had bonds to 1 Ti) to surface Cu (which had bonds to 1 O)": {"ang": [2.17, 2.17, 2.17], "bond_index_ICOBI": [0.33, 0.33, 0.33]}}, "height_of_its_lowest_Cl_over_the_outermost_O_ang": 1.51, "its_most_changed_bonds_free_and_adsorbed_ang": {"Ti–Cl": [[2.172, 2.39], [2.172, 2.388], [2.172, 2.387], [2.172, 2.231]]}, "largest_move_in_the_slab_but_for_H_ang": {"Cu": 1.62}, "shortest_distance_to_its_periodic_images_ang": 7.82}, "parts_of_the_energy_eV": {"straining_the_slab": 1.33, "straining_the_adsorbate": 1.68, "joining_the_two_in_those_shapes": -6.09}, "rVV10's_term_within_the_whole_eV": -0.52, "bader_charges_e": {"net_on_the_adsorbate's_atoms": -0.23, "at_its_closest_bonds_before_and_after": {"adsorbate Ti (which had bonds to 4 Cl)": [2.03, 2.02], "surface O (which had bonds to 3 Cu)": [-1.08, -1.18], "adsorbate Cl (which had bonds to 1 Ti)": [-0.51, -0.57], "surface Cu (which had bonds to 1 O)": [0.32, 0.54]}}, "dipole_of_the_free_adsorbate_debye": 0.0, "shift_of_the_vacuum_level_on_adsorption_eV": 0.32, "vibrations": {"about": "Harmonic and unscaled. The slab is fixed but for atoms bonded to the adsorbate (unless 6.5 or more times as heavy as their partner), so some modes are partly the slab's. The zero-point change is with all of it fixed. The adsorbed list has only modes with over 12% of their kinetic energy on the adsorbate, so it may lack the Ti–O stretching against the surface, in which mostly the slab's lighter atom moves. Modes against the surface are rough, and those under 100 cm⁻¹ aren't listed.", "free_per_cm": [505, 502, 502, 384, 133, 133, 133, 113, 113], "adsorbed_per_cm": [552, 412, 335, 331, 330, 303, 303, 242, 201, 187, 186, 134, 115, 114], "change_of_zero_point_energy_on_adsorption_eV": 0.02}, "other_relaxed_structures": [{"binding": "Its Ti is bonded to 1 O of the surface; 2 of its Cl are each bonded to 1 Cu of the surface.", "closest_bonds": ["adsorbate Ti (which had bonds to 4 Cl) to surface O (which had bonds to 3 Cu), 1.85 Å", "adsorbate Cl (which had bonds to 1 Ti) to surface Cu (which had bonds to 1 O), 2.14 Å"], "energy_from_the_same_zero_eV": -3.0}], "structure": {"about": "In Å, from the slab's nearest atom, with z along the outward normal.", "cell_ang": [[11.965, 0.0, 0.0], [-5.982, 10.362, 0.0], [0.0, 0.0, 30.0]], "adsorbate": ["Ti -0.01 0.04 1.90", "Cl 2.06 1.24 1.86", "Cl -2.06 1.24 1.85", "Cl -0.01 0.03 4.13", "Cl 0.00 -2.35 1.85"], "nearest_atoms_of_the_slab": ["O 0.00 0.00 0.00", "Cu -0.01 -3.04 -0.20", "Cu 2.70 1.66 -0.18", "Cu -2.70 1.66 -0.18", "Cu 0.00 1.76 -0.60", "Cu -1.59 -0.77 -0.59", "Cu 1.59 -0.76 -0.62", "Cu -4.63 -0.35 -0.37", "Cu 4.64 -0.35 -0.36", "O 3.27 -1.53 -0.68"]}}, "orbital_levels_from_the_vacuum_eV": {"about": "A thin slab's edges differ from a thick crystal's, and may be those of either face. An empty level within 1.2 eV of the vacuum is left out.", "r²SCAN+rVV10": {"clean_slab_over_the_whole_zone": {"highest_filled": -5.16, "lowest_empty": -4.29}, "free_adsorbate": {"highest_filled": -8.6, "lowest_empty": -4.53}, "with_the_adsorbate_on_the_mesh": {"highest_filled": -5.45, "lowest_empty": -4.96, "shares_of_those_on_the_adsorbate": [0.0, 0.81]}}, "HSE06": {"clean_slab_over_the_whole_zone": {"highest_filled": -5.8, "lowest_empty": -3.76}, "free_adsorbate": {"highest_filled": -9.23, "lowest_empty": -4.11}, "with_the_adsorbate_on_the_mesh": {"highest_filled": -5.91, "lowest_empty": -4.84, "shares_of_those_on_the_adsorbate": [0.01, 0.81]}}}, "notes_on_the_results": {"doubts": ["An atom of the slab more than 5 Å from the adsorbate moved by 0.8 Å, so the value may depend on the size of the cell."]}, "runs_below": "They are those on the slab with its adsorbate, and any that ran out of memory. The references' had like inputs, and are left out with their warnings. The first steps were stopped after six on purpose, which the DFT code can call a failure.", "run_times": ["relaxations with a learned potential, and not DFT (101 atoms): 28 s on one shared H100.", "search for poses with the learned potential PET-MAD-S 1.6.0 and D3 (101 atoms): 1,110 s on 16 vCPUs (Intel Xeon).", "r²SCAN+rVV10 first steps from several poses in the DFT code, 3 runs (101 atoms): 234 to 587 s each on 8 vCPUs (AMD EPYC).", "r²SCAN+rVV10 relaxation (101 atoms): 89 s on 8 vCPUs (AMD EPYC).", "r²SCAN+rVV10 forces at displaced structures, for vibrations, in the DFT code (101 atoms): 1,883 s on 8 vCPUs (AMD EPYC).", "r²SCAN+rVV10 single point, 2 runs (101 atoms): 224 to 791 s each on 8 vCPUs (AMD EPYC).", "rev-vdW-DF2 and RPBE single points (101 atoms): 72 s on 8 vCPUs (AMD EPYC).", "HSE06 single point (101 atoms): 16 s on one H200.", "ωB97M-V single point (101 atoms): 32 s on one H200."]}